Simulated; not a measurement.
{"formula": "Ba2PdPt4As3", "space_group": "P-4m2", "property": "relaxed structure and formation energy", "method": {"name": "r²SCAN", "program": "our DFT code", "known_error": "On compounds other than oxides and halides in our tests, it missed measured formation enthalpies by 0.06 eV per atom and volumes by 1.6% on average. Its competing phases and elements may have used any of our builds. Put on one zero, their energies agreed within 0.13 meV per atom in nine of ten, but about one magnetic run in fifty ended in another state."}, "notes": ["A learned potential took the relaxation's first steps, and DFT finished it. No distortion of lower symmetry was looked for, except any that an order of spins or orbitals brings, so the crystal may be unstable against one.", "The values with spin–orbit coupling rest on a further run, with no atom moved. All the others leave it out. In our tests on six compounds, our DFT code and VASP differed by 0.01 eV per atom on average in the coupling's effect on the formation energy.", "The hull is built from a list of measured and predicted phases of these elements, in the same method. Most of those were relaxed by a learned potential and then loosely by DFT, which in a few left the potential's cell as it was.", "In our tests the cohesive energies of 22 transition metals missed by 0.4 eV per atom on average, and a compound carries its elements' errors in proportion.", "The states at the Fermi level are averaged over about 0.1 eV.", "A label such as Pt1 counts that element's sites, in the structure's order.", "Our list of phases has no other structure of this formula, so none was compared."], "values": {"formation_energy_eV_per_atom": -0.736, "energy_above_hull_meV_per_atom": 114, "cohesive_energy_eV_per_atom": 4.69, "band_gap_eV": 0.0, "states_at_fermi_level_per_eV_per_atom": 0.5, "unenhanced_sommerfeld_coefficient_mJ_per_K2_per_mol_of_atoms": 1.17, "density_g_per_cm3": 11.0, "volume_Å3_per_atom": 20.93, "magnetic_order": "none", "formation_energy_with_spin_orbit_eV_per_atom": -0.711, "band_gap_with_spin_orbit_eV": 0.0, "states_at_fermi_level_with_spin_orbit_per_eV_per_atom": 0.52, "dimensions_of_bonding": 3, "is_polar": false, "nearest_neighbours_Å": {"Pt–As": 2.49, "Pd–Pt": 2.63, "Ba–Pd": 3.34}, "neighbours": {"Ba": "2 Pd at 3.34 Å, 6 As (2 at 3.34 and 4 at 3.50 Å) and 8 Pt (4 at 3.41 and 4 at 3.45 Å) [1 more As at 3.82 Å]", "Pd": "4 Pt at 2.63 Å, 4 As at 3.22 Å and 4 Ba at 3.34 Å", "Pt1 and Pt2": "4 As at 2.59 Å, 4 Pt at 3.22 Å and 4 Ba at 3.45 Å [PtAs₄ tetrahedron, angles 103 to 123°]", "Pt3": "3 As (1 at 2.49 and 2 at 2.63 Å), 2 Pd at 2.63 Å and 4 Ba at 3.41 Å", "As1": "4 Pt at 2.63 Å, 4 Pd at 3.22 Å and 4 Ba at 3.34 Å", "As2": "5 Pt (1 at 2.49 and 4 at 2.59 Å) and 4 Ba at 3.50 Å"}, "lowest_mixture_of_other_formulas": [{"formula": "BaPtAs", "space_group": "P2_13", "share_of_atoms": 0.32, "formation_energy_eV_per_atom": -1.157, "structure_is_from": "the Materials Project"}, {"formula": "Ba2Pt8As", "space_group": "Amm2", "share_of_atoms": 0.307, "formation_energy_eV_per_atom": -0.677, "structure_is_by_analogy": true}, {"formula": "BaPt4As6", "space_group": "C2/c", "share_of_atoms": 0.193, "formation_energy_eV_per_atom": -0.776, "structure_is_from": "the Materials Project"}, {"formula": "BaPd5As3", "space_group": "Cmcm", "share_of_atoms": 0.18, "formation_energy_eV_per_atom": -0.675, "structure_is_from": "Alexandria"}], "energy_above_that_mixture_meV_per_atom": 114}, "structure": {"cell": {"a": 4.557, "c": 10.076}, "sites": [["Ba", "2g", 0, 0.5, 0.2427], ["Pd", "1a", 0, 0, 0], ["Pt", "1c", 0.5, 0.5, 0.5], ["Pt", "1d", 0, 0, 0.5], ["Pt", "2g", 0, 0.5, 0.8689], ["As", "1b", 0.5, 0.5, 0], ["As", "2g", 0, 0.5, 0.6221]], "relaxed_in": "r²SCAN", "before_relaxation": {"source": "a calculated one from the Alexandria database", "space_group": "P-4m2", "cell": {"a": 4.571, "c": 10.254}, "sites": [["Ba", "2g", 0, 0.5, 0.2429], ["Pd", "1a", 0, 0, 0], ["Pt", "1c", 0.5, 0.5, 0.5], ["Pt", "1d", 0, 0, 0.5], ["Pt", "2g", 0, 0.5, 0.8676], ["As", "1b", 0.5, 0.5, 0], ["As", "2g", 0, 0.5, 0.6234]]}}, "notes_on_the_results": {"notes": ["Through its 6 As, Ba shares faces with 2 Ba, edges with 2 Ba, 2 Pd and 9 Pt, and corners with 8 Ba (Ba–As–Ba 122 to 134°), 4 Pd and 10 Pt. Through its 4 As, Pd shares edges with 4 Ba, 4 Pd and 4 Pt, and corners with 8 Ba, 4 Pd (Pd–As–Pd 180°) and 8 Pt. Through their 4 As, Pt1 and Pt2 each share edges with 4 Ba and 4 Pt, and corners with 8 Ba and 8 Pt (Pt–As–Pt 118 to 123°). Through its 3 As, Pt3 shares edges with 5 Ba and 2 Pd, and corners with 2 Ba, 4 Pd and 10 Pt (Pt–As–Pt 105 to 120°).", "The formation energy is relative to bcc Ba, fcc Pd (ferromagnetic in r²SCAN, unlike the real metal; the moments lower that metal by about 10 meV per Pd atom), fcc Pt and black As (not its usual form).", "No lower state came from starting with parallel spins."]}, "run_times": {"relaxation_and_ground_state": ["The learned potential PET-MAD, first guess at the structure, which DFT may not use (10 atoms): 9 s on 4 vCPUs (AMD EPYC).", "Our DFT code, r²SCAN single point, 5 runs (10 atoms): from 6 s (192 k-points, light settings) to 46 s (432 k-points) on 4 vCPUs, summing to 1.9 min.", "Our DFT code, r²SCAN relaxation (10 atoms, 192 k-points, 5 steps): 15 s on 16 vCPUs (Intel Xeon).", "Our DFT code, r²SCAN single point with band energies (10 atoms, 216 k-points, bands at 121 k-points): 27 s on 16 vCPUs (Intel Xeon).", "Our DFT code, r²SCAN single point with density of states (10 atoms, 147 k-points, 1,176-point k-mesh for the density of states): 22 s on 16 vCPUs (Intel Xeon).", "Our DFT code, r²SCAN+SOC single point with density of states (10 atoms, 147 k-points, 1,176-point k-mesh for the density of states): 3.3 min on 16 vCPUs (Intel Xeon).", "Together these used 78 vCPU-minutes."]}}